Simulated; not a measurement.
{"formula": "Zr6MnRu5", "space_group": "Immm", "property": "optical response and colour of a metal", "method": {"name": "r²SCAN", "program": "dft", "known_error": "In our tests on 21 metals, its reflectance near 633 nm missed the measured one by 4 percentage points in the median, but by 19 to 28 in copper, TiN and AuAl₂, and in an earlier test by 38 in VN."}, "notes": ["The spectrum is that of independent particles, without local fields or spin–orbit coupling. The free electrons' damping isn't calculated, but taken as 0.1 eV. The transitions between bands are smeared by 0.1 eV, and their lifetimes, which would smooth peaks and dips, are left out.", "A reflectance is a flat surface's at normal incidence, and the colour is that of its mirror reflection in daylight. They and ε are means over polarisations. The film is free-standing and has that mean ε, and the sunlight is AM1.5G. The sphere is far smaller than the wavelength, and a value for a range is a mean over photon energy.", "The lowest plasmon is taken as the first energy at which ε₁ rises through zero with an ε₂ under 2, or under 5 if that zero is sharp. The strongest peak of energy loss can lie far higher. Over 8 eV ε₁ often grazes zero, so the plasmon can be many eV wide, and another zero could have counted. Its energy hasn't been tested against measurement."], "values": {"unscreened_plasma_energy_of_free_electrons_eV": 4.64, "least_unscreened_plasma_energy_over_polarisations_eV": 4.53, "polarisation_of_plasmon_and_onset": "none, as they are those of the mean ε", "lowest_plasmon_eV": 11.56, "interband_onset_eV": null, "reflectance_percent": {"450 nm": 51, "550 nm": 54, "633 nm": 55, "650 nm": 55}, "permittivity_at_633_nm": {"ε1": 9.6, "ε2": 28}, "interband_ε2": {"0.5 eV": 22, "0.75 eV": 15, "1 eV": 20, "1.25 eV": 22, "1.5 eV": 23, "2 eV": 27, "3 eV": 22, "5 eV": 14}, "colour_CIELAB": {"L*": 78, "a*": 0, "b*": 2, "C*": 2}, "sunlight_absorbed_by_an_opaque_piece_percent": 45, "daylight_through_a_10_nm_film_percent": 17, "width_of_hyperbolic_range_eV": 0.0, "absorption_of_a_small_sphere_in_water_um2_per_um3": {"400 to 700 nm": 9.4, "700 to 1350 nm": 4.4}, "mean_interband_ε2_from_800_to_2500_nm": 20}, "structure": {"cell": {"a": 4.592, "b": 6.496, "c": 13.771}, "sites": [["Zr", "4g", 0, 0.2461, 0], ["Zr", "8l", 0, 0.252, 0.3352], ["Mn", "2b", 0, 0.5, 0.5], ["Ru", "2c", 0.5, 0.5, 0], ["Ru", "4i", 0, 0, 0.1667], ["Ru", "4j", 0.5, 0, 0.3331]], "relaxed_in": "r²SCAN", "starting_structure": "a calculated one from the Alexandria database"}, "ground_state": {"method": "r²SCAN", "program": "dft", "energy_above_hull_meV_per_atom": 31, "magnetic_order": "none"}, "notes_on_the_results": {"notes": ["The free electrons' plasma energy is 4.64 eV (4.7 along a, 4.7 along b and 4.5 along c). The mean ε₁ first rises through zero at 0.88 eV, but with an ε₂ of 20 that is too damped to count as a plasmon. The lowest zero that is sharp, or has little loss, is the plasmon at 11.56 eV.", "Up to 8 eV, the mean ε₂ of the transitions between bands has a local peak of 28 at 1.9 eV. It is already over 1 at 0.3 eV, the lowest energy that is looked at, so no onset is given. A clear window, in which it stays under 1 just above the plasmon, is looked for only where the plasmon lies under 5 eV.", "At 633 nm, depending on the polarisation, it reflects 56% along a, 54% along b and 55% along c, a contrast of 2 points.", "The absorption of a small sphere of it in water has no strong, clear peak between 0.5 and 5 eV, but rises to 38 μm² per μm³ by 5 eV. The sphere's plasmon needs ε₁ near −3.5 and a small ε₂."]}, "run_times": {"this_property": ["r²SCAN single point with independent-particle optics (12 atoms, 320 k-points, 160-point k-mesh for the optics, 205 bands, k·p interpolation between the k-points): 4.2 min on 4 vCPUs (AMD EPYC)."]}}